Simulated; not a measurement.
{"material": "amorphous Al₆₁Zr₂₅Ti₁₄ oxide", "nominal_atomic_percent": {"Al": 22.63, "O": 62.89, "Ti": 5.19, "Zr": 9.28}, "how_its_cells_were_made": "The learned potential PET-MAD-S 1.6 cooled 6 melts of about 97 atoms (starting temperature 3500 to 3800 K) at 76 to 84 K/ps, with its pressure corrected to DFT's, to 45% of their starting temperature, and then to 300 K in a few ps. VASP, in r²SCAN+rVV10 without spin, then relaxed each glass's atoms and volume at 0 K. Springs kept the hot anions from pairing. So fast a quench leaves more disorder than a real glass has, and the composition may really crystallise or unmix.", "cell": "Number 4 of 6. One cell's values scatter about the glass's.", "atoms_in_the_cell": {"Al": 22, "O": 61, "Ti": 5, "Zr": 9}, "structure": {"method": "A learned potential's quench, last relaxed in r²SCAN+rVV10 by our DFT code.", "cubic_cell_side_angstrom": 10.34, "positions_angstrom": {"Al": [[8.2, 3.24, 2.69], [3.99, 4.76, 9.93], [1.27, 4.87, 0.07], [0.19, 2.37, 5.55], [2.62, 7.59, 9.98], [9.34, 5.34, 8.99], [4.12, 6.39, 4.24], [6.85, 6.32, 9.62], [2.58, 3.73, 3.77], [4.55, 1.47, 4.36], [0.69, 1.92, 2.85], [6.82, 0.5, 2.64], [0.52, 8.27, 6.31], [1.63, 0.0, 0.22], [9.85, 7.82, 0.06], [6.26, 10.22, 6.68], [3.27, 9.51, 6.09], [9.06, 10.18, 4.61], [7.5, 2.23, 5.39], [6.54, 5.11, 4.71], [6.45, 5.17, 2.02], [4.32, 1.19, 8.44]], "O": [[7.92, 9.55, 3.41], [5.52, 5.8, 0.44], [5.9, 1.16, 5.47], [0.51, 0.54, 1.6], [6.06, 9.49, 1.63], [8.52, 1.82, 9.28], [9.11, 5.62, 7.22], [3.68, 7.84, 5.53], [3.82, 3.01, 4.82], [4.87, 5.6, 5.7], [9.62, 2.59, 1.9], [5.73, 2.45, 8.05], [7.61, 1.85, 3.62], [1.63, 9.51, 6.51], [6.2, 8.12, 9.92], [2.48, 2.53, 2.42], [0.32, 6.29, 9.8], [7.52, 1.06, 1.06], [7.08, 3.63, 1.39], [1.2, 8.65, 10.24], [8.2, 0.53, 6.07], [0.96, 3.22, 4.17], [3.49, 0.06, 4.54], [8.87, 9.57, 10.27], [7.68, 4.65, 9.42], [4.9, 3.33, 0.16], [6.28, 8.48, 6.41], [0.13, 3.92, 9.28], [5.29, 5.22, 3.35], [3.38, 7.82, 8.45], [7.09, 6.89, 2.01], [6.47, 3.66, 5.7], [2.62, 5.5, 3.79], [2.76, 5.91, 0.09], [1.01, 6.59, 6.33], [0.41, 0.89, 9.51], [7.5, 6.58, 5.14], [9.0, 3.2, 5.54], [3.72, 8.14, 0.94], [7.17, 10.11, 8.25], [0.24, 1.44, 7.07], [5.13, 1.33, 2.69], [3.26, 2.35, 7.48], [5.4, 0.81, 9.94], [1.74, 7.97, 3.16], [9.56, 8.51, 5.04], [10.03, 5.97, 4.15], [4.23, 5.06, 8.18], [4.73, 7.72, 3.18], [2.86, 1.01, 9.56], [0.02, 0.97, 4.28], [0.88, 4.9, 1.78], [8.46, 7.03, 9.41], [1.05, 3.78, 6.66], [2.92, 0.08, 1.49], [9.82, 7.37, 1.88], [7.76, 4.79, 3.39], [2.49, 3.52, 10.06], [6.46, 6.41, 7.9], [4.48, 10.21, 7.24], [9.59, 8.63, 7.57]], "Ti": [[6.81, 9.86, 10.13], [5.46, 7.78, 1.36], [0.04, 5.14, 5.96], [0.95, 6.28, 2.88], [9.37, 1.11, 0.6]], "Zr": [[4.65, 7.07, 7.21], [6.85, 2.83, 9.83], [4.67, 3.67, 6.74], [7.93, 7.42, 6.99], [8.5, 7.37, 3.45], [3.81, 1.86, 1.02], [9.25, 0.26, 8.05], [1.43, 2.54, 8.44], [3.25, 9.07, 2.92]]}}, "density": {"method": "The volume that VASP's r²SCAN+rVV10 gave after the learned potential's quench.", "known_error": "It was 4% from the measured density (root mean square) in 45 oxide glasses and dense films.", "g_per_cm3": 3.95}, "thermal_conductivity": {"method": "Calculated by the harmonic theory of Allen and Feldman, in r²SCAN+rVV10 without spin, by our plane-wave PAW DFT code. That relaxed the cell's atoms again at its volume, to 0.003 eV/Å, and found its force constants by perturbation theory, at 500 eV and Γ. They were interpolated to 4×4×4 wavevectors, with the long-ranged forces of the Born charges. A mode's diffusivity sums its couplings to the others by the heat flux, and we gave that sum's delta function a Gaussian's standard deviation of 1.4 meV, which is four spacings of the lower half of the modes. The modes have Bose–Einstein statistics, and the structure is frozen at every temperature. Anharmonicity, the long free paths of sound waves, any electrons' heat and a film's interfaces are left out.", "known_error": "It usually reads low, and it failed its check on films. For about 55 bulk oxide glasses at room temperature, it gave a median 0.8 of the measured value, and 0.65 to 1.1 for eight in ten. About a quarter of those were measured as diffusivities, which we multiplied by our own heat capacities. For 19 oxide and nitride films the median was 0.8 too, but that range was 0.5 to 1.6, and it predicted the changes between one laboratory's films no better than assuming none. In–Zn and In–Ga–Zn oxides read 0.45 to 0.75, and no oxide of Hf or Zr could be checked. Other temperatures are nearly unchecked, and the cold values can be much lower still, as Si₃N₄'s was at 100 K.", "at_300_k_w_per_m_k": 1.17, "along_x_y_and_z_at_300_k_w_per_m_k": [1.21, 1.17, 1.13], "by_temperature_w_per_m_k": {"100 K": 0.477, "150 K": 0.728, "200 K": 0.922, "250 K": 1.06, "300 K": 1.17, "400 K": 1.31, "500 K": 1.38, "600 K": 1.43}}, "dielectric_response": {"method": "Perturbation theory in r²SCAN+rVV10 by our DFT code, on a shifted 2×2×2 mesh, with the ions' part from the harmonic modes at Γ. One soft mode can dominate that part in a cell.", "known_error": "These weren't themselves checked against measurements. In 356 oxide cells both constants were a median 2% above those of a method in VASP, whose static constant erred by about 25% against measured oxides. That one was 1.6 to 1.8 times too high for five of nine films with much La or Zr, and only 0.4 to 0.6 of the four highest measured constants, those of Nb₂O₅, SrTa₂O₆, LaLuO₃ and a bismuth borate.", "electronic_dielectric_constant": 3.67, "static_dielectric_constant": 14.0, "mean_born_charges_e": {"Al": 2.95, "O": -2.15, "Ti": 4.41, "Zr": 4.89}}, "run_times": ["r²SCAN+rVV10 relaxation, perturbation theory with a field and Allen–Feldman sums in our DFT code (97 atoms): 382 s on 16 vCPUs (AMD EPYC)."]}